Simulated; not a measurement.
{"formula": "Ag2Se2O7", "space_group": "P2_1/c", "property": "spin–orbit splittings at the band edges", "method": {"name": "r²SCAN with spin–orbit coupling", "program": "dft", "known_error": "In our tests on 11 semiconductors with no atom heavier than tellurium, r²SCAN's split-off energies were typically 5% under the measured ones (in Carrier and Wei, arXiv:cond-mat/0403409), while its gaps are usually too narrow, and its spin splittings have had only one test against measurement (Sakano et al., arXiv:1205.3005)."}, "notes": ["The bands, and so the gap, were made self-consistent with spin–orbit coupling, with no atom moved.", "The crystal has an inversion, which with time reversal keeps every level twofold, so no band's spins are split.", "Coordinates of k are in the reciprocal axes of the conventional cell.", "The remaining notes are on the crystal's structure and ground state.", "r²SCAN puts Cu's and Ag's filled d levels too high, so such a compound's gap is typically 0.8 to 1.5 eV too narrow, and can close."], "structure": {"cell": {"a": 4.989, "b": 11.479, "c": 5.821, "beta": 95.05}, "sites": [["Ag", "4e", 0.4029, 0.1489, 0.6126], ["Se", "4e", 0.1289, 0.6151, 0.3384], ["O", "2a", 0, 0, 0], ["O", "4e", 0.1354, 0.1902, 0.2546], ["O", "4e", 0.2762, 0.5491, 0.1354], ["O", "4e", 0.3373, 0.6837, 0.5229]], "relaxed_in": "r²SCAN", "starting_structure": "a calculated one from the Alexandria database"}, "values": {"r²SCAN_gap_without_the_coupling_eV": 0.74, "r²SCAN_gap_with_the_coupling_eV": 0.71, "valence_top_at": "zone-boundary point k = (0.5, 0, 0)", "conduction_bottom_at": "Γ", "valence_spin_splitting_meV": 0, "valence_spin_splitting_coefficient_α_eV_Å": 0, "conduction_spin_splitting_meV": 0, "conduction_spin_splitting_coefficient_α_eV_Å": 0}, "ground_state": {"method": "r²SCAN", "program": "dft", "energy_above_hull_meV_per_atom": 57, "magnetic_order": "none"}, "notes_on_the_results": {"notes": ["Without the coupling, neither edge is a threefold level that lies clear of the other bands, so no split-off energy is given.", "The remaining notes are on the crystal's structure and ground state.", "Another structure of this formula, one built by analogy with a form of Ag₂S₂O₇, in space group P-1, lies 37 meV per atom below the crystal."]}, "run_times": {"this_property": ["r²SCAN+SOC single point with band energies (22 atoms, 48 k-points, with a search for the band edges over many further k-points): 30 s on 16 vCPUs (Intel Xeon)."]}}